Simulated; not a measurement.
{"formula": "HfZr3O8", "space_group": "I-42m", "property": "phonon-limited carrier mobility", "of": {"carriers": "holes"}, "method": {"name": "Iterated Boltzmann equation with all phonons and electron–phonon matrix elements in PBEsol at the structure given, dipoles and quadrupoles included, on bands that our own script fitted to HSE06's, with spin–orbit coupling in the bands but not in the permittivities", "program": "ABINIT 10.8.3, and our DFT code for HSE06's bands", "known_error": "It leaves out defects, dopants, polarons and two-phonon scattering, and our tests, in which ten mobilities came out 0.7 to 3.2 times those measured, had no carriers as slow as these."}, "notes": ["The mobility is the ordered model's. Order can split the bands' edges, and scattering by disorder is left out, so the disordered alloy's may be several times lower.", "The conductivity mass is the harmonic mean over three axes.", "Values without an axis are means over directions.", "The acoustic phonons' share is that of the resistivity's mean over directions, on the coarser mesh of wavevectors.", "The remaining notes are on the crystal's structure and ground state.", "The gap in r²SCAN is typically 20 to 30% too narrow, by our tests."], "caution": "Some of these results are doubtful; see the notes after them.", "values": {"drift_mobility_300K_cm2_per_V_s": 4.3, "drift_mobility_by_axis_300K_cm2_per_V_s": {"a": 3.9, "c": 5.1}, "weighted_mobility_300K_cm2_per_V_s": 78, "diffusion_coefficient_300K_cm2_per_s": 0.11, "momentum_relaxation_time_300K_fs": 4.9, "acoustic_branches_share_of_resistance_to_nearest_5_percent": 5, "conductivity_mass_300K_in_electron_masses": 2.0, "conductivity_mass_by_axis_300K_in_electron_masses": {"a": 2.7, "c": 1.3}, "density_of_states_mass_of_all_valleys_300K_in_electron_masses": 6.9, "effective_density_of_states_300K_1e19_per_cm3": 45, "modelled_seebeck_coefficient_at_1e18_per_cm3_300K_microvolt_per_K": 720, "modelled_highest_power_factor_300K_microwatt_per_cm_K2": 13, "electronic_permittivity": 4.7, "static_permittivity": null, "highest_phonon_energy_meV": 94}, "structure": {"cell": {"a": 5.084, "c": 10.444}, "sites": [["Hf", "2a", 0, 0, 0], ["Zr", "2b", 0, 0, 0.5], ["Zr", "4d", 0, 0.5, 0.25], ["O", "8i", 0.2487, 0.2487, 0.098], ["O", "8i", 0.2501, 0.2501, 0.8487]], "relaxed_in": "r²SCAN", "starting_structure": "an ordered model of a disordered alloy, made by putting other elements into a structure from the Materials Project or the Crystallography Open Database and relaxing it with the learned potential PET-OMat"}, "ground_state": {"method": "r²SCAN", "program": "our DFT code", "energy_above_hull_meV_per_atom": 32, "magnetic_order": "none"}, "notes_on_the_results": {"notes": ["At their thermal speed the carriers would travel less than 0.5 nm between collisions, so transport in bands, which the calculation assumes, doesn't hold.", "Of the holes, 30% lie in one valley at the zone-boundary point k = (0, 0, 1) in the cell's reciprocal vectors, 62% in four valleys near k = (0.42, 0, 0) in the cell's reciprocal vectors (10 meV further from the gap) and 8% in one valley at Γ (53 meV further from the gap). The valleys' places and number are PBEsol's. HSE06 can misplace one valley against another by 0.1 eV, which could change the mobility severalfold. The band nearest the gap holds 87% of the holes, and the next bands hold the rest.", "The permittivities are PBEsol's, with its gap widened by 1.72 eV, as much as HSE06 widens it between PBEsol's edges. With so large a part from the lattice, this calculation tends to overstate the static permittivity, sometimes twofold or more. 1/ε∞ − 1/ε₀, together with the polar phonons' energy, sets how strongly those of long wavelength scatter. At shorter wavelengths the scattering keeps more of PBEsol's own screening.", "The Seebeck coefficient and the power factor are from a model with these carriers alone, in which the conductivity is a power of the energy, fitted to the Boltzmann equation's solution. The power factor is the highest within the doping that the model covers, at about 9 × 10²⁰ per cm³. The model leaves out scattering by dopants, screening by their carriers, and phonon drag. It also takes all the valleys as one band. Where some lie a little further from the gap, as here, that can leave the power factor too low, by as much as half. In our tests on 19 samples of seven crystals, within the doping that it covers, the model gave 0.3 to 1.4 times the measured Seebeck coefficients, and typically 0.8 times. It gave 1.2 to 6 times four measured power factors. Whether a crystal with so wide a gap can be doped that far isn't calculated.", "With PBEsol's own bands (conductivity mass 1.9 mₑ) and electronic permittivity (5.4), the mobility would be about 0.81 times as high. With a third as many wavevectors for the carriers, the mobility is 11% lower, so a finer mesh would probably raise it further. That is for the mean. The coarser mesh gives 3.1 in the basal plane and 5.4 along c.", "The holes are scattered so strongly that they may be trapped as polarons and hop. Their mobility would then be far lower than the one calculated.", "The static permittivity comes out at about 83, and is too unsure to be among the values."]}, "run_times": {"this_property": ["ABINIT, PBEsol search for band valleys with its ground state (12 atoms, bands with spin–orbit coupling): 81 min on 32 vCPUs (AMD EPYC).", "ABINIT, PBEsol DFPT electron–phonon coupling with its ground state and iterative Boltzmann mobilities (12 atoms, 3×3×3 q-mesh, k-meshes up to 12×12×12 near the band edge, bands with spin–orbit coupling): 6.4 h on 60 vCPUs (AMD EPYC)."]}}